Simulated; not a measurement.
{"formula": "Y5PdIn4", "space_group": "P4/mmm", "property": "orbital make-up of the electronic states", "method": {"name": "r²SCAN, with Löwdin's projections of the states", "program": "our DFT code", "known_error": "In our tests on 61 crystals, our DFT code and VASP agreed within 0.05 eV on a centre and 1 point on a share nine times in ten, but another choice of orbitals often changes a share by 10 to 60% of itself, and typically moves a centre by 0.1 eV, or by 0.3 for an early metal's d and 0.7 for a metal's p."}, "notes": ["Our DFT code projects the states on free atoms' orbitals, made orthogonal by Löwdin's method, and our own script averages over energy, so counts and shares are approximate.", "A shell's centre is the mean energy of the middle 80% of its filled states, over all its element's atoms, and its marks are the means around their 10% and 90% points. Its count includes its share of the bonds, so a formally empty shell has one too.", "Energies are from the Fermi level, and states are counted down to −12 eV, or −17 for Y 4d, In 5s and In 5p. A shell may have gaps between its marks, so its centre is a mean and needn't be a level. Weight in a distant band can pull a mark far out, and the centre too.", "Densities of states are of both spins, and are converged to about 5%, except beside narrow peaks and in dips. Those at the Fermi level are averaged over about 0.1 eV, so beside a steep edge they take in its tail.", "The rest of the states lies in shells that aren't named, such as most elements' outer s, or in no orbital, as between the atoms. Most metals' empty p shells aren't projected on, so their neighbours' counts and shares take in part of that weight.", "The d shell of Y is wide enough to take in part of the neighbours' states, so its weight in the filled states and at the Fermi level can be too high.", "These states are calculated without spin–orbit coupling, which would split In 5p."], "caution": "The crystal's structure or ground state is in some doubt; see the notes after the results.", "values": {"filled_shells": {"Y 4d": {"electrons_per_atom": 2.1, "centre_eV": -2.06, "lower_mark_eV": -5.3, "upper_mark_eV": -0.4}, "Pd 4d": {"electrons_per_atom": 9.3, "centre_eV": -3.42, "lower_mark_eV": -4.0, "upper_mark_eV": -2.4}, "In 5s": {"electrons_per_atom": 1.2, "centre_eV": -5.85, "lower_mark_eV": -7.4, "upper_mark_eV": -3.1}, "In 5p": {"electrons_per_atom": 2.3, "centre_eV": -2.2, "lower_mark_eV": -5.4, "upper_mark_eV": -0.7}}, "states_at_the_fermi_level_per_eV_per_atom": 0.54, "mean_states_per_eV_per_atom_in_ranges_from_the_fermi_level": {"−1.5 to 0 eV": 0.56, "−0.3 to 0 eV": 0.36, "0 to 0.3 eV": 0.76, "0 to 1.5 eV": 0.78}, "shares_at_the_fermi_level_percent": {"Y 4d": 66, "In 5p": 20, "Pd 4d": 3, "In 5s": 3, "the rest": 7}, "states_at_the_fermi_level_per_eV_per_atom_of_its_element": {"Y 4d": 0.71, "Pd 4d": 0.19, "In 5s": 0.044, "In 5p": 0.27}}, "structure": {"cell": {"a": 3.514, "c": 20.611}, "sites": [["Y", "1a", 0, 0, 0], ["Y", "2g", 0, 0, 0.2084], ["Y", "2g", 0, 0, 0.4165], ["Pd", "1d", 0.5, 0.5, 0.5], ["In", "2h", 0.5, 0.5, 0.1042], ["In", "2h", 0.5, 0.5, 0.3119]], "relaxed_in": "r²SCAN", "starting_structure": "a calculated one from the Alexandria database"}, "ground_state": {"method": "r²SCAN", "program": "our DFT code", "energy_above_hull_meV_per_atom": 46, "magnetic_order": "antiferromagnetic", "kind_of_order_is_decided_in_this_method": false}, "notes_on_the_results": {"notes": ["Within 1.5 eV of the Fermi level the density of states, per eV and atom and averaged over about 0.1 eV, is highest (0.99) at +0.85 eV. Within 1.5 eV of the Fermi level it is lowest (0.32) at −0.20 eV.", "The remaining notes are on the crystal's structure and ground state.", "The magnetic order is undecided, since the lowest states are too close to rank with confidence. DFT often gives a metal weak moments that the real one lacks, so this one's may not be real."]}, "run_times": {"this_property": ["Our DFT code, r²SCAN single point with density of states (20 atoms, 300 k-points, 1,083-point k-mesh for the density of states, spin-polarised): 2.3 min on 16 vCPUs (AMD EPYC)."]}}